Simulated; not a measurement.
{"material": "amorphous Sb₃₅As₂₀Sn₁₅Se₃₀", "nominal_atomic_percent": {"As": 20.0, "Sb": 35.0, "Se": 30.0, "Sn": 15.0}, "how_its_cells_were_made": "A learned potential (a NEP) cooled 6 melts of about 100 atoms (starting temperature 1200 K) at 0.7 to 2.1 K/ps, under 0.3 GPa, and another, PET-MAD, annealed them. VASP, in r²SCAN+rVV10 without spin, then relaxed each glass's atoms and volume at 0 K. The melts were cooled under a load, which was chosen to bring six trial glasses near their measured densities. So fast a quench leaves more disorder than a real glass has, and the composition may really crystallise or unmix.", "remarks": ["Some of these results are doubtful; see the notes after them."], "cell": "Number 5 of 5. One cell's values scatter about the glass's.", "atoms_in_the_cell": {"As": 20, "Sb": 34, "Se": 30, "Sn": 15}, "structure": {"method": "A learned potential's quench, last relaxed in r²SCAN+rVV10 by our DFT code.", "cubic_cell_side_angstrom": 14.283, "positions_angstrom": {"As": [[12.52, 9.81, 5.92], [1.01, 7.27, 2.3], [10.45, 5.77, 0.15], [3.36, 0.4, 5.48], [7.15, 10.52, 3.07], [13.64, 13.46, 5.45], [2.01, 7.54, 12.47], [7.9, 4.47, 2.3], [8.69, 4.28, 12.3], [13.95, 1.59, 5.41], [1.73, 4.15, 7.24], [2.12, 11.27, 10.67], [4.79, 10.89, 3.71], [1.8, 4.65, 9.65], [6.55, 12.49, 14.21], [4.07, 1.46, 8.93], [2.45, 0.11, 7.73], [0.7, 1.94, 7.58], [10.27, 4.88, 2.4], [6.75, 10.15, 0.7]], "Sb": [[13.14, 10.8, 1.86], [1.26, 9.83, 3.31], [8.42, 2.53, 10.32], [10.91, 3.29, 13.4], [2.39, 2.31, 10.78], [1.77, 12.72, 4.54], [0.3, 4.53, 0.32], [8.18, 1.72, 4.65], [4.43, 8.13, 3.97], [6.89, 6.73, 1.26], [11.0, 8.86, 9.52], [4.1, 6.05, 9.79], [1.25, 10.13, 12.92], [13.48, 3.88, 12.04], [7.29, 7.91, 3.83], [10.79, 11.04, 7.56], [7.26, 10.38, 8.6], [4.23, 13.38, 1.22], [9.19, 13.84, 7.31], [1.44, 5.38, 4.25], [12.13, 7.37, 7.27], [12.78, 13.51, 2.89], [3.44, 10.55, 1.41], [11.02, 10.06, 3.72], [4.41, 4.79, 1.33], [3.1, 7.37, 0.69], [7.49, 7.88, 11.82], [12.86, 6.85, 0.61], [4.79, 11.95, 12.12], [14.2, 10.45, 9.16], [13.63, 6.84, 12.09], [9.4, 9.61, 0.4], [5.92, 13.61, 9.97], [8.67, 12.62, 9.95]], "Se": [[3.24, 2.43, 1.27], [3.82, 7.8, 6.5], [1.34, 13.92, 2.27], [4.16, 5.19, 3.88], [9.68, 1.23, 1.4], [7.55, 4.28, 4.68], [5.08, 11.7, 7.89], [1.65, 10.92, 7.11], [5.79, 5.0, 8.11], [13.11, 10.0, 12.02], [10.73, 1.7, 7.27], [8.54, 10.57, 6.3], [11.53, 4.75, 9.04], [3.39, 14.07, 13.12], [6.68, 1.22, 11.77], [10.47, 11.96, 0.44], [6.99, 1.14, 6.94], [5.47, 9.28, 11.12], [13.55, 13.96, 13.17], [13.28, 13.38, 9.37], [8.72, 7.42, 9.44], [9.13, 9.87, 12.14], [9.82, 6.8, 6.16], [10.47, 12.75, 4.21], [12.88, 5.05, 4.77], [0.78, 7.92, 8.91], [10.37, 1.09, 11.2], [13.5, 2.54, 1.66], [6.07, 1.13, 3.28], [5.15, 5.27, 12.0]], "Sn": [[8.71, 13.12, 2.11], [11.22, 6.92, 3.87], [10.54, 5.96, 11.2], [12.37, 1.85, 9.48], [1.16, 8.37, 6.16], [0.93, 13.81, 11.2], [1.42, 2.28, 3.32], [4.31, 3.23, 6.84], [7.17, 2.05, 0.94], [3.46, 9.53, 8.74], [9.32, 4.33, 7.58], [11.85, 12.54, 11.72], [11.71, 2.79, 3.71], [5.68, 13.19, 5.43], [4.54, 2.73, 12.79]]}}, "density": {"method": "The volume that VASP's r²SCAN+rVV10 gave after the learned potential's quench.", "known_error": "It was about 4% under the measured density in 32 chalcogenide glasses and films.", "g_per_cm3": 5.58}, "thermal_conductivity": {"method": "Calculated by the harmonic theory of Allen and Feldman, in r²SCAN+rVV10 without spin, by our plane-wave PAW DFT code. That relaxed the cell's atoms again at its volume, to 0.003 eV/Å, and found its force constants by perturbation theory, at 300 eV and Γ. They were interpolated to 4×4×4 wavevectors. The long-ranged forces of the Born charges are left out in this cell, where the filled and empty levels at that k-point, which may be a defect's, lie within 0.5 eV, and the levels there are smeared by 0.05 eV. A mode's diffusivity sums its couplings to the others by the heat flux, and we gave that sum's delta function a Gaussian's standard deviation of 0.35 meV, which is four spacings of the lower half of the modes. The modes have Bose–Einstein statistics, and the structure is frozen at every temperature. Anharmonicity, the long free paths of sound waves, any electrons' heat and a film's interfaces are left out.", "known_error": "It usually reads low, and it failed its check on changes. For about 35 chalcogenide glasses and films at room temperature, it gave a median of about 0.75 of the measured value, and 0.6 to 1.15 for eight in ten. Most bulk selenides read about 0.7, as did Ge₂Sb₂Te₅, the best-measured film, while one laboratory's films and two Te-rich glasses mostly read high. It followed the changes among bulk Ge–Ga–Se glasses, but among like tellurides it did worse than assuming none. Other temperatures are unchecked, and many such glasses soften or crystallise below 600 K.", "cautions": ["Some of these results are doubtful; see the notes after them."], "at_300_k_w_per_m_k": 0.171, "along_x_y_and_z_at_300_k_w_per_m_k": [0.166, 0.191, 0.155], "by_temperature_w_per_m_k": {"100 K": 0.157, "150 K": 0.165, "200 K": 0.168, "250 K": 0.17, "300 K": 0.171, "400 K": 0.171, "500 K": 0.172, "600 K": 0.172}, "notes_on_the_results": {"cautions": ["In this cell, some interpolated modes away from Γ are imaginary, and are left out."]}}, "notes_on_the_results": {"remarks": ["1 of the 6 melts showed Bragg peaks at first, and ended amorphous only when cooled again, faster.", "1 of the 6 melts ended with crystallites or stacked layers, and is left out."]}, "run_times": ["r²SCAN+rVV10 relaxation, perturbation theory and Allen–Feldman sums in our DFT code (99 atoms): 939 s on 16 vCPUs (AMD EPYC)."]}